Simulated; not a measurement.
{"formula": "Bi2Cu5B4O14", "space_group": "P-1", "property": "surface energy and band edges", "of": {"face": "(1 1 1)", "termination": "O, with Bi at 0.29 Å beneath it as cut"}, "method": {"name": "r²SCAN on a slab, with HSE06 for the band edges that are marked so", "program": "dft", "known_error": "Magnets with a gap are untested, and on ten faces of other crystals ionisation energies were on average 0.8 eV too low in r²SCAN and 0.4 eV off in HSE06, and up to 1.7 and 1.1 too low."}, "notes": ["The slab was started in the crystal's magnetic order, and no other was tried at the face.", "The band edges are the crystal's own, and leave out the face's states in the gap.", "The moments are sizes, for each element's outermost atoms, however deep those lie. Each is within a sphere whose radius is about 0.4 of its atom's shortest bond, so a change in that bond at the face changes the value by that alone.", "The cut breaks 4.5 Bi–O (2.25 to 2.62 Å) bonds per nm², besides 9.1 Cu–O (2.63 to 2.72 Å) contacts, for the two new faces together.", "The slab's atoms weren't shaken in DFT, so any distortion that orders the orbitals at the face may have been missed. In our tests with a U on six faces whose ions have a choice of orbitals, shaking lowered two surface energies, by 12 and 23%.", "The slab is bare and stoichiometric. A learned potential (PET-OMat) chose its cut and starting positions, from which r²SCAN relaxed it, with its middle held. A reconstruction may have been missed.", "The remaining notes are on the crystal's structure and ground state.", "r²SCAN binds monovalent Cu in oxides too weakly against divalent Cu and the metal, by about 0.1 eV for each Cu atom in our test against measurement. So it makes Cu₂O unstable against CuO and Cu, though the real one is stable.", "r²SCAN can choose the wrong magnetic order, or give one to a crystal that really has none."], "caution": "Some of these results are doubtful; see the notes after them.", "values": {"surface_energy_J_per_m2": 0.33, "ionisation_energy_eV": 5.37, "electron_affinity_eV": 3.9, "ionisation_energy_hse06_eV": 6.48, "electron_affinity_hse06_eV": 2.83, "gap_at_face_eV": 1.17, "empty_surface_states_below_conduction_bottom_eV": 0.3, "tensile_surface_stress_averaged_over_directions_N_per_m": -0.2, "outer_atoms_move_out_from_slab_middle_A": {"O": 0.05}, "moment_within_spheres_of_topmost_atoms_μB": {"Cu": 0.66}, "their_moment_within_spheres_in_the_crystal_μB": {"Cu": 0.66}}, "structure": {"cell": {"a": 3.525, "b": 9.123, "c": 10.129, "alpha": 68.03, "beta": 81.93, "gamma": 83.18}, "sites": [["Bi", "2i", 0.0104, 0.3551, 0.3275], ["Cu", "1a", 0, 0, 0], ["Cu", "1e", 0.5, 0.5, 0], ["Cu", "1f", 0.5, 0, 0.5], ["Cu", "2i", 0.4494, 0.8216, 0.8475], ["B", "2i", 0.0124, 0.8663, 0.3087], ["B", "2i", 0.3672, 0.7053, 0.1683], ["O", "2i", 0.0663, 0.1273, 0.5585], ["O", "2i", 0.1023, 0.0116, 0.8086], ["O", "2i", 0.1454, 0.3431, 0.118], ["O", "2i", 0.215, 0.7298, 0.294], ["O", "2i", 0.3874, 0.8276, 0.0399], ["O", "2i", 0.4426, 0.8031, 0.6648], ["O", "2i", 0.4905, 0.5534, 0.178]], "relaxed_in": "r²SCAN", "starting_structure": "a calculated one from the Open Quantum Materials Database", "slab": {"atoms": 150, "thickness_A": 20.3, "surface_cell": {"a": 9.38, "b": 10.25, "gamma": 66.6}}}, "ground_state": {"method": "r²SCAN", "program": "dft", "energy_above_hull_meV_per_atom": 28, "magnetic_order": "ferrimagnetic"}, "notes_on_the_results": {"notes": ["The surface stress isn't converged with thickness: a thinner slab gives -0.4 N/m.", "The values leave out spin–orbit coupling, which takes the crystal's gap from 1.48 to 1.41 eV, and can move both band edges.", "The remaining notes are on the crystal's structure and ground state.", "The crystal's relaxation began in space group P1 with 25 atoms in the primitive cell, and ended within 0.03 Å of the higher symmetry of space group P-1.", "Without a U, the gap in r²SCAN of a compound with moments on an open d shell can be several times too narrow."]}, "run_times": {"this_property": ["The learned potential PET-OMat, first guess at the structure, which DFT may not use (25 atoms): 13 s on 4 vCPUs (Intel Xeon).", "The learned potential PET-OMat, screening and relaxations of candidate slabs, 2 runs: 5.7 min (at most 96 atoms, 8 faces) and 14 min (at most 200 atoms, 5 faces) on 16 vCPUs (AMD EPYC).", "r²SCAN relaxation in a fixed cell, 2 runs (4 k-points, spin-polarised, cell with vacuum): 2.3 min (100 atoms, 8 steps) and 3.5 min (150 atoms, 6 steps) on 16 vCPUs (AMD EPYC).", "r²SCAN single point, 4 runs (spin-polarised): from 22 s (25 atoms, 48 k-points) to 2.9 min (150 atoms, 6 k-points, cell with vacuum) on 16 vCPUs (AMD EPYC), summing to 5.0 min.", "r²SCAN single point with band energies, 2 runs (spin-polarised): 17 s (25 atoms, 30 k-points, bands at 1 k-point) and 7.6 min (150 atoms, 6 k-points, bands at 14 k-points, cell with vacuum) on 16 vCPUs (AMD EPYC).", "HSE06 single point with band energies (25 atoms, 30 k-points, bands at 5 k-points, spin-polarised): 2.3 min on 16 vCPUs (AMD EPYC).", "HSE06 single point (100 atoms, 4 k-points, spin-polarised, cell with vacuum): 9.2 min on 16 vCPUs (AMD EPYC).", "Together these used 13 vCPU-hours."]}}